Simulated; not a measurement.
{"formula": "CuZn2WO6", "space_group": "P2_1/c", "property": "magnetic ground state among collinear orders", "method": {"name": "r²SCAN", "program": "dft", "known_error": "On insulators without a U in our tests, it told rightly whether a magnet has a net moment or is an antiferromagnet in 124 of 135, missed measured ordered moments by 0.4 μB on average, and gave an order to 9 of 22 that really have none. Its competing phases and elements may have used any of our builds. Put on one zero, their energies agreed within 0.13 meV per atom in nine of ten, but about one magnetic run in fifty ended in another state."}, "notes": ["The moments are spins alone, and a site's is that within a sphere whose radius is about 0.4 of its atom's shortest bond.", "A label such as O1 counts that element's sites, in the structure's order.", "The values with spin–orbit coupling rest on a further run, with no atom moved and the spins started along c. All the others leave it out."], "caution": "Some of these results are doubtful; see the notes after them.", "values": {"magnetic_order": "antiferromagnetic", "kind_of_order_is_decided_in_this_method": true, "net_moment_μB_per_formula_unit": 0.0, "site_moments_μB": {"Cu": [0.63, -0.63], "O1": [0.08, -0.08], "O2": [0.04, -0.04]}, "with_spin_orbit": {"sizes_of_spin_moments_μB": {"Cu": 0.63}}, "without_it_on_the_same_k_points": {"sizes_of_spin_moments_μB": {"Cu": 0.63}}, "list_of_orders": [{"order": "the ground state's order (spins opposed in all of the Cu–Cu pairs at 4.95 Å, none at 5.08 Å and half at 5.49 Å)", "energy_meV_per_magnetic_atom": -13.6}, {"order": "spins opposed in all of the Cu–Cu pairs at 4.95 Å, none at 5.08 Å and all at 5.49 Å", "energy_meV_per_magnetic_atom": -13.6}, {"order": "spins opposed in all of the Cu–Cu pairs at 4.95 Å, none at 5.08 Å and none at 5.49 Å", "energy_meV_per_magnetic_atom": -13.6}, {"order": "spins opposed in none of the Cu–Cu pairs at 4.95 Å, all at 5.08 Å and half at 5.49 Å", "energy_meV_per_magnetic_atom": -10.4}, {"order": "parallel spins", "energy_meV_per_magnetic_atom": 0}]}, "structure": {"cell": {"a": 4.951, "b": 5.079, "c": 9.826, "beta": 120.85}, "sites": [["Cu", "2a", 0, 0, 0], ["Zn", "4e", 0.2241, 0.0296, 0.7357], ["W", "2d", 0.5, 0, 0.5], ["O", "4e", 0.2098, 0.7035, 0.3942], ["O", "4e", 0.1394, 0.1931, 0.4558], ["O", "4e", 0.4443, 0.1179, 0.3018]], "relaxed_in": "r²SCAN", "starting_structure": "a calculated one from the Alexandria database"}, "ground_state": {"method": "r²SCAN", "program": "dft", "energy_above_hull_meV_per_atom": 101}, "notes_on_the_results": {"notes": ["By their coarse meshes of k-points, the list's energies can be several meV off.", "Another structure of this formula, one from the Materials Project in space group P1, lies 17 meV per atom below the crystal.", "Spins are opposed in all of the Cu–Cu pairs at 4.95 Å and in none at 5.08 Å. The spins form (1 0 −1) layers 2.5 Å apart, two up and two down.", "This is the lowest state found from nine collinear starts. The list's distances and energies, per Cu, are from rougher runs with fewer k-points, on the structure relaxed from parallel spins. With the full k-points, and relaxed only where that promised a gain, this state lies 13.6 meV per Cu below parallel spins. Relaxing this order promised next to no gain, so its structure is the one to which the parallel start relaxed. The list leaves out further states, from −1.0 up.", "Without a U, the gap in r²SCAN of a compound with moments on an open d shell can be several times too narrow."]}}